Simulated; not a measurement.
{"formula": "Gd4MgIr", "space_group": "F-43m", "property": "orbital make-up of the electronic states", "method": {"name": "r²SCAN, with Löwdin's projections of the states", "program": "our DFT code", "known_error": "In our tests on 61 crystals, our DFT code and VASP agreed within 0.05 eV on a centre and 1 point on a share nine times in ten, but another choice of orbitals often changes a share by 10 to 60% of itself, and typically moves a centre by 0.1 eV, or by 0.3 for an early metal's d and 0.7 for a metal's p."}, "notes": ["Our DFT code projects the states on free atoms' orbitals, made orthogonal by Löwdin's method, and our own script averages over energy, so counts and shares are approximate.", "A shell's centre is the mean energy of the middle 80% of its filled states, over all its element's atoms, and its marks are the means around their 10% and 90% points. Its count includes its share of the bonds, so a formally empty shell has one too.", "r²SCAN puts Gd's filled 4f states about 3 eV too high, and its empty ones too low.", "Energies are from the Fermi level, and states are counted down to −12 eV, or −17 for Gd 5d. A shell may have gaps between its marks, so its centre is a mean and needn't be a level. Weight in a distant band can pull a mark far out, and the centre too.", "Densities of states are of both spins, and are converged to about 5%, except beside narrow peaks and in dips. Those at the Fermi level are averaged over about 0.1 eV, so beside a steep edge they take in its tail.", "The rest of the states lies in shells that aren't named, such as most elements' outer s, or in no orbital, as between the atoms. Most metals' empty p shells aren't projected on, so their neighbours' counts and shares take in part of that weight.", "The d shell of Gd is wide enough to take in part of the neighbours' states, so its weight in the filled states and at the Fermi level can be too high.", "These states are calculated without spin–orbit coupling, which would split Gd 4f and Ir 5d.", "The remaining notes are on the crystal's structure and ground state.", "r²SCAN can choose the wrong magnetic order in a metal."], "caution": "The crystal's structure or ground state is in some doubt; see the notes after the results.", "values": {"filled_shells": {"Gd 5d": {"electrons_per_atom": 2.2, "centre_eV": -1.55, "lower_mark_eV": -3.4, "upper_mark_eV": -0.2}, "Gd 4f": {"electrons_per_atom": 7.0, "centre_eV": -5.4, "lower_mark_eV": -5.7, "upper_mark_eV": -5.1}, "Ir 5d": {"electrons_per_atom": 8.1, "centre_eV": -2.75, "lower_mark_eV": -3.4, "upper_mark_eV": -1.9}}, "states_at_the_fermi_level_per_eV_per_atom": 0.63, "mean_states_per_eV_per_atom_in_ranges_from_the_fermi_level": {"−1.5 to 0 eV": 0.78, "−0.3 to 0 eV": 0.84, "0 to 0.3 eV": 0.67, "0 to 1.5 eV": 1.48}, "shares_at_the_fermi_level_percent": {"Gd 5d": 74, "Ir 5d": 4, "Gd 4f": 2, "the rest": 20}, "states_at_the_fermi_level_per_eV_per_atom_of_its_element": {"Gd 5d": 0.7, "Gd 4f": 0.022, "Ir 5d": 0.14}}, "structure": {"cell": {"a": 13.866}, "sites": [["Gd", "16e", 0.0955, 0.0955, 0.0955], ["Gd", "24f", 0.3118, 0, 0], ["Gd", "24g", 0.5617, 0.25, 0.25], ["Mg", "16e", 0.3291, 0.3291, 0.3291], ["Ir", "16e", 0.8908, 0.8908, 0.8908]], "relaxed_in": "r²SCAN", "starting_structure": "a calculated one from the Open Quantum Materials Database"}, "ground_state": {"method": "r²SCAN", "program": "our DFT code", "energy_above_hull_meV_per_atom": 0, "magnetic_order": "ferrimagnetic", "kind_of_order_is_decided_in_this_method": false}, "notes_on_the_results": {"notes": ["Within 1.5 eV of the Fermi level the density of states, per eV and atom and averaged over about 0.1 eV, is highest (7.06) at the upper end of that range. Within 1.5 eV of the Fermi level it is lowest (0.52) at the lower end of that range.", "The remaining notes are on the crystal's structure and ground state.", "The magnetic order is undecided, since the lowest states are too close to rank with confidence. Its opposed Gd moments are equal, as in an antiferromagnet, and it counts as ferrimagnetic only because the cell that was calculated lacks the symmetry that relates their sites in the structure that is given.", "In its magnetic order, a distortion strains the crystal by up to 0.4% and shifts atoms by up to 0.07 Å, which is averaged out in the structure that is given."]}, "run_times": {"this_property": ["Our DFT code, r²SCAN single point with density of states (24 atoms, 5×5×5 k-mesh, 648-point k-mesh for the density of states, spin-polarised): 21 min on 16 vCPUs (AMD EPYC)."]}}